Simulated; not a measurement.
{"property": "XPS core-level shifts at a defect", "host": "monoclinic ZrO₂", "formula": "ZrO2", "space_group": "P2_1/c", "defect": "Pt on a site of Zr", "symbol": "Pt_Zr(0)", "charge": 0, "series": ["Core-level shifts of Pt in monoclinic ZrO₂", "Core-level shifts of the host's atoms around a guest on a site of Zr in monoclinic ZrO₂"], "method": "Every value is calculated by DFT, and not measured, in the plane-wave PAW program VASP 6.6.1. The cell has 144 sites, on a lattice from r²SCAN in our DFT code, with one mean-value k-point, a cutoff of 410 eV and the PAW files O, Pt and Zr_sv. The start is the lowest state of this charge in an earlier search of many sites, shapes and spins, in r²SCAN and HSE06. Its relaxation is in the meta-GGA r²SCAN, as a closed shell. That state's bonds, charges and core levels are used to choose at most three atoms, within 5.5 Å of the defect. On that structure, r²SCAN, the screened hybrid HSE06 and the GGA PBEsol give each one's binding energy as the difference of two total energies (ΔSCF), without and with a whole core hole. Its electron leaves the cell, the valence electrons relax, and the atoms and the other core electrons are held. The hole has no spin, and there is no spin–orbit coupling. Such an energy holds a constant of the PAW file, so only its shift is given, from a reference in the same supercell. Our own code aligns each cell with the perfect one by its far atoms' core levels, and takes out the potential of a charged defect's images, as Kumagai and Oba's point charges (Phys. Rev. B 89, 195205) in the crystal's calculated static permittivity. Bader charges are from critic2, with the smooth valence density summed in the whole density's basins, so they can differ from all-electron ones. The warm-ups start from neutral atoms' density, which in a charged cell draws a harmless warning from VASP's mixer (BRMIX).", "definitions": "A positive shift is to a higher binding energy. It's that between two peaks of one sample, with one Fermi level, in the limit of few defects. A defect that moves the Fermi level also moves all the peaks together, which isn't counted. A charged defect's own potential is counted, with no screening by free carriers or by a nearby defect of the other sign. The initial-state part is from the Kohn–Sham core level in the ground state, and the screening part is the rest, which is negative where the electrons screen the hole better than at the reference. The final state is the one that an SCF with a closed shell reached, and there are no satellites, widths or intensities. Few atoms lie beside a dilute defect, so a shift doesn't show that its peak could be seen. A small v is a vacancy.", "lab_check": "This method missed its lab check, whose mark was a mean miss of 25%. On 36 shifts of a host's atom with one or two known bonds changed, r²SCAN's mean miss was 0.63 eV, or 56% of the measured shifts' mean size (59% in HSE06 and 52% in PBEsol). Of the 34 that were measured at 0.3 eV or more, it gave 33 the right sign and 1 almost no shift, but it gave the smaller shift of Si–H in silicon the wrong sign. All are lines of O, C, Si, Ge or As, so no metal's line was checked, and none was measured at a lone defect in a bulk crystal. They are of the same bond at a surface, at an interface or in a film, where its strain, screening and charge differ. Our shift was too large in 13 of the 14 where our defect was charged (mostly O–H), and too small in 15 of the 22 where it was neutral. On 6 shifts between two forms of a guest, mostly in heavily doped or implanted samples, r²SCAN's mean miss was 2.55 eV (89%), with every sign right. Most of that miss is from two shifts in SiO₂ between forms of opposite charge, which it made about 2.5 times too large.", "known_error": "In our tests in r²SCAN, a cell about twice as large moved 35 shifts at 16 charged defects by a mean 0.02 eV (1.5% of their mean size) and at most 0.08, and 12 shifts at 6 neutral ones by a mean 0.04 eV (6%) and at most 0.15, at a deep defect in silicon. A cutoff of 600 eV with harder PAW files for the light elements moved 20 shifts by a mean 0.01 eV (0.7%). Like atoms' core levels in the perfect cells differ by up to 0.04 eV, and mostly by under 0.01, so a shift of under 0.1 eV means little. Searching 47 defects again, with three times the random moves, found a state that was over 0.1 eV lower at 5 of their 154 stable charges (3%), all in oxides.", "lines": [{"line": "Pt 4f", "atom": "Pt1", "which": "the defect's own Pt", "neighbours_in_r²SCAN": "6 O at 1.98 to 2.14 Å", "Bader_charge_in_r²SCAN_e": 1.55, "against": "the line of Pt_Zr(-2) in the same crystal", "shift_eV": {"r²SCAN": 2.88, "HSE06": 3.22, "PBEsol": 2.66}, "agreement_between_methods": "The three methods agree on the sign. They span 0.56 eV, or 19% of their mean size.", "parts_in_r²SCAN_eV": {"initial_state": 3.14, "screening": -0.26}, "alignment_and_images_included_in_r²SCAN_eV": 0.32, "reference_sites_in_r²SCAN": [{"neighbours": "4 O at 1.98 to 2.05 Å and 1 Zr at 2.86 Å", "Bader_charge_e": 0.85}]}, {"line": "O 1s", "atom": "O3", "which": "the O whose bonds the defect changes most, or one of several such, which is on or near a site of its own, 2.0 Å from the nearest part of the defect", "neighbours_in_r²SCAN": "1 Pt at 1.98 Å and 2 Zr at 2.08 to 2.12 Å", "Bader_charge_in_r²SCAN_e": -1.1, "against": "the line of O on the same kind of site in the perfect crystal", "shift_eV": {"r²SCAN": 0.62, "HSE06": 0.66, "PBEsol": 0.63}, "shift_from_the_mean_line_of_all_its_sites_eV": {"r²SCAN": 0.4, "HSE06": 0.41, "PBEsol": 0.41}, "agreement_between_methods": "The three methods agree on the sign. They span 0.04 eV, or 6% of their mean size.", "parts_in_r²SCAN_eV": {"initial_state": 0.9, "screening": -0.28}, "alignment_and_images_included_in_r²SCAN_eV": -0.04, "reference_sites_in_r²SCAN": [{"share": 0.5, "neighbours": "4 Zr at 2.15 to 2.27 Å", "Bader_charge_e": -1.36, "shift_from_the_mean_eV": 0.22}, {"is_this_atom's": true, "share": 0.5, "neighbours": "3 Zr at 2.05 to 2.16 Å", "Bader_charge_e": -1.3, "shift_from_the_mean_eV": -0.22}]}, {"line": "O 1s", "atom": "O8", "which": "of the O at and around the defect, the one with the largest negative initial-state shift, which is on or near a site of its own, 2.9 Å from the nearest part of the defect", "neighbours_in_r²SCAN": "3 Zr at 2.07 to 2.13 Å", "Bader_charge_in_r²SCAN_e": -1.29, "against": "the line of O on the same kind of site in the perfect crystal", "shift_eV": {"r²SCAN": -0.66, "HSE06": -0.71, "PBEsol": -0.64}, "shift_from_the_mean_line_of_all_its_sites_eV": {"r²SCAN": -0.44, "HSE06": -0.46, "PBEsol": -0.41}, "agreement_between_methods": "The three methods agree on the sign. They span 0.07 eV, or 10% of their mean size.", "parts_in_r²SCAN_eV": {"initial_state": -0.65, "screening": -0.01}, "alignment_and_images_included_in_r²SCAN_eV": -0.04, "reference_sites_in_r²SCAN": [{"is_this_atom's": true, "share": 0.5, "neighbours": "4 Zr at 2.15 to 2.27 Å", "Bader_charge_e": -1.36, "shift_from_the_mean_eV": 0.22}, {"share": 0.5, "neighbours": "3 Zr at 2.05 to 2.16 Å", "Bader_charge_e": -1.3, "shift_from_the_mean_eV": -0.22}]}], "structure_in_r²SCAN": {"shape": "One Pt lies 0.30 Å from a 7-fold site of Zr, with 6 O at 1.98 to 2.14 Å.", "largest_force_eV_per_Å": 0.03, "nearest_and_most_shifted_atoms": {"columns": "atom, x, y and z (Å from the defect's middle), Bader charge (e), and initial-state shift (eV; O 1s, Pt 4f and Zr 3d) from its own site in the perfect crystal, or for one of the defect's own atoms from its reference", "rows": ["Pt1 0.000 0.000 0.000 +1.55 +3.14", "O2 -1.708 0.995 -0.033 -1.12 +0.67", "O3 -0.726 -0.822 -1.650 -1.10 +0.90", "O4 1.097 1.428 -0.972 -1.20 +0.66", "O5 -1.010 -1.512 0.946 -1.14 +0.41", "O6 1.611 -1.176 -0.647 -1.22 +0.38", "O7 0.751 1.190 1.608 -1.21 +0.23", "O8 1.404 -1.372 2.115 -1.29 -0.65", "Zr9 -2.472 0.340 -1.968 +2.66 +0.05", "Zr10 0.523 -2.332 -2.355 +2.66 +0.10", "Zr11 2.758 0.306 -1.952 +2.66 +0.05", "Zr12 2.298 2.441 0.695 +2.66 +0.00", "O13 -1.211 1.792 -2.681 -1.30 +0.03", "Zr14 2.299 -2.709 0.720 +2.67 -0.10", "O15 3.518 1.002 -0.075 -1.30 +0.05", "Zr16 -0.302 -2.242 2.888 +2.65 -0.21", "Zr17 1.890 0.253 3.297 +2.66 -0.21"]}, "references": {"Pt_Zr(-2)": "One Pt lies 0.84 Å from a 7-fold site of Zr, with 4 O at 1.98 to 2.05 Å and 1 Zr at 2.86 Å."}, "primitive_cell_Å": ["5.1534 0.0000 -0.0098", "0.0000 5.2249 0.0000", "-0.8617 0.0000 5.2606"], "supercell_matrix": [[-1, -2, -1], [1, -2, 1], [-2, 1, 1]], "nearest_image_Å": 12.5}, "run_times": ["r²SCAN relaxation in VASP, with core levels and a triplet's single point, 2 runs (144 atoms): 826 to 2,275 s each on 16 vCPUs (AMD EPYC).", "r²SCAN relaxation of the perfect cell in VASP, with core levels and Bader charges (144 atoms): 405 s on 16 vCPUs (AMD EPYC).", "r²SCAN single point in VASP, and its Bader charges in critic2, 3 runs (144 atoms): 281 to 370 s each on 16 vCPUs (AMD EPYC).", "r²SCAN single points without a core hole and with each, in VASP, from a semilocal warm-up, 3 runs (144 atoms): 540 to 955 s each on 16 vCPUs (AMD EPYC, Intel Xeon).", "HSE06 single point without a core hole, in VASP, from a semilocal warm-up, 3 runs (144 atoms): 889 to 1,351 s each on 16 vCPUs (AMD EPYC).", "HSE06 single point with a core hole, in VASP, from a semilocal warm-up, 6 runs (144 atoms): 961 to 1,271 s each on 16 vCPUs (AMD EPYC).", "PBEsol single points without a core hole and with each, in VASP, from a semilocal warm-up, 3 runs (144 atoms): 290 to 523 s each on 16 vCPUs (AMD EPYC, Intel Xeon).", "PBEsol single point without a core hole, in VASP, from a semilocal warm-up (144 atoms): 140 s on 16 vCPUs (AMD EPYC)."]}